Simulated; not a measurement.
{"formula": "SrRu2O8", "space_group": "R-3", "property": "effective masses", "method": {"name": "HSE06 without spin–orbit coupling or phonons, as the bare bands' conductivity masses, averaged over each edge's carriers at 300 K", "program": "dft", "known_error": "We have no test on magnets or on bands so narrow, and in our tests on 15 crystals without moments and with gaps over 1 eV, HSE06's electron masses were typically 10% from the measured ones, while holes' are less sure."}, "notes": ["Coordinates of k are in the reciprocal axes of the conventional cell.", "The remaining notes are on the crystal's structure and ground state.", "Without a U, r²SCAN can turn an insulating oxide or halide with moments into a metal.", "r²SCAN can give a metal moments that are too large, or that the real one lacks, and can choose the wrong order."], "caution": "Some of these results are doubtful; see the notes after them.", "structure": {"cell": {"a": 6.955, "c": 12.511}, "sites": [["Sr", "3a", 0, 0, 0], ["Ru", "6c", 0, 0, 0.3394], ["O", "6c", 0, 0, 0.202], ["O", "18f", 0.0586, 0.2556, 0.6119]], "relaxed_in": "r²SCAN", "starting_structure": "a calculated one from the Alexandria database"}, "values": {"electron_mass_mₑ": 7.5, "electron_mass_in_the_lightest_direction_mₑ": 6.0, "electron_mass_in_the_heaviest_direction_mₑ": 16, "electron_density_of_states_mass_mₑ": 7.5, "effective_density_of_conduction_states_at_300_K_per_cm3": 5.2e+20, "hole_mass_mₑ": 14, "hole_mass_in_the_lightest_direction_mₑ": 11, "hole_mass_in_the_heaviest_direction_mₑ": 16, "hole_density_of_states_mass_mₑ": 11, "effective_density_of_valence_states_at_300_K_per_cm3": 9.1e+20}, "ground_state": {"method": "r²SCAN", "program": "dft", "energy_above_hull_meV_per_atom": 84, "magnetic_order": "ferromagnetic"}, "notes_on_the_results": {"notes": ["Electrons at 300 K, from the DFT code's levels in HSE06, without spin–orbit coupling, which isn't set up here for magnets. The sums are on a k-mesh of 1,000 points, which is filled where there are carriers. HSE06's levels were found at 888 distinct points, and give a gap of 1.36 eV. The electrons lie in two valleys near k = (0.35, 0.29, 0.26). The valley that holds the edge is spread out in k, with states within 26 meV of the edge up to 0.69 Å⁻¹ from it.", "Over all their valleys, the conductivity mass is 5.96 mₑ in the ab plane and 16.0 along c, with a harmonic mean of 7.53. The density-of-states mass is 7.51 mₑ, and so the complexity factor is 1.0, which is that mass over the conductivity mass's harmonic mean in all three directions, both unrounded, to the power 3/2. Among the calculated states within 0.1 eV of the edge, the next band of its spin lies at least 0.05 eV higher at the same wavevector.", "The electrons' edge is of the majority spin. The density-of-states mass is that of one band with both spins which would hold as many carriers. The masses are averaged over any magnetic domains, with the moments held in their order, which a real crystal may have lost at 300 K.", "Holes at 300 K, from the DFT code's levels in HSE06, without spin–orbit coupling, which isn't set up here for magnets. The sums are on a k-mesh of 512 points, which is filled where there are carriers. HSE06's levels were found at 389 distinct points, and give a gap of 1.36 eV. The holes lie in one valley at the zone-boundary point k = (0, 0.5, 1).", "Over all their valleys, the conductivity mass is 15.8 mₑ in the ab plane and 11.0 along c, with a harmonic mean of 13.8. The density-of-states mass is 10.9 mₑ, and so the complexity factor is 0.7, which is that mass over the conductivity mass's harmonic mean in all three directions, both unrounded, to the power 3/2. Somewhere among the calculated states within 0.1 eV of the edge, the band meets the next of its spin.", "The holes' edge is of the majority spin. The density-of-states mass is that of one band with both spins which would hold as many carriers. The masses are averaged over any magnetic domains, with the moments held in their order, which a real crystal may have lost at 300 K.", "HSE06 can hold up moments and open a false gap in a compound of a 4d or 5d metal that is really a metal, as many ruthenates and molybdates are.", "Real carriers in bands so narrow often hop as small polarons, which are left out.", "The remaining notes are on the crystal's structure and ground state.", "The crystal's relaxation began in space group C2/c with 22 atoms in the primitive cell, and ended within 0.03 Å of the higher symmetry of space group R-3.", "The ground state leaves out spin–orbit coupling, which is strong on Ru, and can change or remove the moments, and with them the order and any gap."]}, "run_times": {"this_property": ["HSE06 single point with band energies (11 atoms, 96 k-points, bands at 12 k-points, spin-polarised): 2.1 min on 16 vCPUs (AMD EPYC).", "PBEsol+U single point, 4 runs (11 atoms, 3×3×3 k-mesh, spin-polarised): 5 to 15 s each on 4 vCPUs (AMD EPYC), summing to 44 s.", "PBEsol+U search for the lowest filling of the orbitals (11 atoms, 3×3×3 k-mesh, spin-polarised, light settings): 2.5 min on 4 vCPUs (AMD EPYC).", "HSE06 single point with band energies, 82 runs (11 atoms, 96 k-points, spin-polarised): from 7.1 min (bands at 1 k-point) to 18 min (bands at 17 k-points) on 16 vCPUs (AMD EPYC), summing to 15 h.", "Together these used 239 vCPU-hours."]}}